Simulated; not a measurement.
{"formula": "Sr2FeNbO6", "space_group": "I4/m", "property": "effective masses", "method": {"name": "r²SCAN+U without spin–orbit coupling or phonons, as the bare bands' conductivity masses, averaged over each edge's carriers at 300 K", "program": "The DFT code and BoltzTraP2 26.3.1", "known_error": "We have no test on magnets, whose masses depend strongly on the functional and the U."}, "notes": ["A carrier's mass is the harmonic mean over directions.", "The distance to the next band is the least at one k-point, among the states within 0.1 eV of the edge.", "The masses are averaged over magnetic domains.", "The moments are held in their order, which a real crystal may have lost at 300 K. Another order, even of nearly the same energy, can halve or double a heavy mass.", "These masses can depend strongly on the U, and with the same U two codes differed by a quarter in one of our tests. Real carriers in such a crystal may hop as small polarons, which are left out.", "The remaining notes are on the crystal's structure and ground state.", "In our tests on oxides, the gap in r²SCAN with a U missed measured ones by 0.5 eV on average, and was about as often too wide as too narrow.", "r²SCAN+U can choose the wrong magnetic order, or give one to a crystal that really has none."], "structure": {"cell": {"a": 5.592, "c": 8.012}, "sites": [["Sr", "4d", 0, 0.5, 0.25], ["Fe", "2a", 0, 0, 0], ["Nb", "2b", 0, 0, 0.5], ["O", "4e", 0, 0, 0.2523], ["O", "8h", 0.2149, 0.2895, 0]], "relaxed_in": "r²SCAN+U (U = 2.5 eV on Fe)", "starting_structure": "a calculated one from the Open Quantum Materials Database"}, "values": {"electron_mass_mₑ": 2.5, "electron_masses_by_direction_mₑ": {"in the ab plane": 3.0, "along c": 1.9}, "electron_density_of_states_mass_mₑ": 6.5, "effective_density_of_conduction_states_at_300_K_per_cm3": 4.2e+20, "distance_to_the_next_conduction_band_of_its_spin_eV": 0.01, "hole_mass_mₑ": 2.6, "hole_masses_by_direction_mₑ": {"in the ab plane": 2.2, "along c": 4.4}, "hole_density_of_states_mass_mₑ": 7.0, "effective_density_of_valence_states_at_300_K_per_cm3": 4.6e+20, "distance_to_the_next_valence_band_of_its_spin_eV": 0.0}, "ground_state": {"method": "r²SCAN+U", "program": "dft", "energy_above_hull_meV_per_atom": 0, "magnetic_order": "antiferromagnetic"}, "notes_on_the_results": {"notes": ["The magnetic cell is twice as large as the crystal's primitive cell. That folds the bands, so the next band can be the same one, brought from another wavevector."]}, "run_times": {"this_property": ["r²SCAN+U single point with band energies, 5 runs (20 atoms, 168 k-points, spin-polarised): from 64 s (bands at 276 k-points) to 2.4 min (bands at 305 k-points) on 16 vCPUs (Intel Xeon), summing to 9.2 min.", "BoltzTraP2, band interpolation and Boltzmann transport (20 atoms, 20 bands, 663 irreducible k-points): 18 s on 4 vCPUs (AMD EPYC).", "Together these used 2.5 vCPU-hours."]}}